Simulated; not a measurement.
{"formula": "LuNiGa4", "space_group": "Cmcm", "property": "surface energy and work function", "of": {"face": "(0 1 0)", "terminations": ["2 Ga, with Ga at 1.02 Å beneath it as cut", "Ga, with Lu at 0.79 Å beneath it as cut"]}, "method": {"name": "r²SCAN on a slab", "program": "dft", "known_error": "In our r²SCAN tests, work functions were 0.2 eV too low on average and up to 0.7 (37 faces of 16 crystals), and five elements' mean surface energies within 21% of measurement; compounds' are untested."}, "notes": ["The surface stress is rough: in our test on one face of a metal, it went from 0.8 to 1.9 N/m with the mesh and the thickness.", "The cut breaks 22.8 Ga–Ga (2.77 to 2.78 Å) and 22.8 Lu–Ga (2.84 to 3.16 Å) bonds per nm², for the two new faces together.", "The slab's two sides differ, so its energy and stress are their means, and any pair of numbers is in the order of the terminations.", "The slab is bare and stoichiometric. A learned potential (PET-OMat) chose its cut and starting positions, from which r²SCAN relaxed it, with its middle held. A reconstruction may have been missed, and no other thickness was tried."], "structure": {"cell": {"a": 4.008, "b": 14.889, "c": 6.552}, "sites": [["Lu", "4c", 0, 0.378, 0.25], ["Ni", "4c", 0, 0.7249, 0.25], ["Ga", "4a", 0, 0, 0], ["Ga", "4c", 0, 0.5687, 0.25], ["Ga", "8f", 0, 0.1843, 0.0513]], "relaxed_in": "r²SCAN", "starting_structure": "a calculated one from the Materials Project", "slab": {"atoms": 24, "thickness_A": 14.9, "surface_cell": {"a": 4.01, "b": 6.55, "gamma": 90.0}}}, "values": {"mean_surface_energy_J_per_m2": 1.3, "work_function_eV": [4.16, 4.48], "mean_tensile_surface_stress_averaged_over_directions_N_per_m": 1.4, "outer_atoms_move_out_from_slab_middle_A": [{"Ga": -0.18}, {"Ga": 0.14}]}, "ground_state": {"method": "r²SCAN", "program": "dft", "energy_above_hull_meV_per_atom": 0, "magnetic_order": "none"}, "notes_on_the_results": {"notes": ["Another cut of this face gives 1.2 J/m²."]}, "run_times": {"this_property": ["The learned potential PET-OMat, first guess at the structure, which DFT may not use (12 atoms): 8 s on 4 vCPUs (Intel Xeon).", "The learned potential PET-OMat, screening and relaxations of candidate slabs, 3 runs (at most 112 atoms): from 40 s (1 face) to 5.6 min (14 faces) on 16 vCPUs (AMD EPYC), summing to 7.5 min.", "r²SCAN relaxation in a fixed cell, 4 runs (cell with vacuum, 5 steps): from 40 s (24 atoms, 54 k-points) to 1.9 min (60 atoms, 20 k-points) on 16 vCPUs (AMD EPYC), summing to 4.7 min.", "r²SCAN single point, 8 runs: from 31 s (12 atoms, 1,134 k-points) to 3.5 min (60 atoms, 48 k-points, cell with vacuum) on 16 vCPUs (AMD EPYC), summing to 10 min.", "Together these used 6.0 vCPU-hours.", "These runs were for 4 cuts of its faces together."]}}